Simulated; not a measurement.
{"formula": "La5Sn3O", "space_group": "I4/mcm", "property": "surface energy and work function", "of": {"face": "(0 0 1)", "terminations": ["2 La, with SnO at 1.46 Å beneath it as cut", "LaSn2, with 2 La at 2.19 Å beneath it as cut"]}, "method": {"name": "r²SCAN on a slab", "program": "dft", "known_error": "In our r²SCAN tests on four faces of Fe and Ni, work functions were 0.25 to 1.0 eV too low, and Fe's mean surface energy matched measurement; other magnets' are untested."}, "notes": ["The slab was started in the crystal's magnetic order, and no other was tried at the face.", "The surface stress is rough: in our test on one face of a metal, it went from 0.8 to 1.9 N/m with the mesh and the thickness.", "The cut breaks 18.4 La–Sn (3.34 to 3.65 Å) and 10.5 La–La (3.97 Å) bonds per nm², for the two new faces together.", "The slab's two sides differ, so its energy and stress are their means, and any pair of numbers is in the order of the terminations.", "The slab is bare and stoichiometric. A learned potential (PET-OMat) chose its cut and starting positions, from which r²SCAN relaxed it, with its middle held. A reconstruction may have been missed, and no other thickness was tried.", "The values leave out spin–orbit coupling."], "caution": "The crystal's structure or ground state is in some doubt; see the notes after the results.", "structure": {"cell": {"a": 8.719, "c": 14.607}, "sites": [["La", "4c", 0, 0, 0], ["La", "16l", 0.1521, 0.6521, 0.1498], ["Sn", "4a", 0, 0, 0.25], ["Sn", "8h", 0.3571, 0.8571, 0], ["O", "4b", 0, 0.5, 0.25]], "relaxed_in": "r²SCAN", "starting_structure": "a guess, made by putting other elements into another crystal's structure, and relaxing or resizing it with learned potentials", "slab": {"atoms": 36, "thickness_A": 14.6, "surface_cell": {"a": 8.72, "b": 8.72, "gamma": 90.0}}}, "values": {"mean_surface_energy_J_per_m2": 1.06, "work_function_eV": [2.61, 3.44], "mean_tensile_surface_stress_averaged_over_directions_N_per_m": 1.7, "outer_atoms_move_out_from_slab_middle_A": [{"La": -0.11}, {"La": 0.2, "Sn": -0.08}]}, "ground_state": {"method": "r²SCAN", "program": "dft", "energy_above_hull_meV_per_atom": 0, "magnetic_order": "ferromagnetic"}, "notes_on_the_results": {"notes": ["Another cut of this face gives 0.96 J/m².", "The remaining notes are on the crystal's structure and ground state.", "DFT often gives a metal weak moments that the real one lacks, so this one's may not be real."]}, "run_times": {"this_property": ["The learned potential PET-OMat, first guess at the structure, which DFT may not use (18 atoms): 10 s on 4 vCPUs (AMD EPYC).", "The learned potential PET-OMat, screening and relaxations of candidate slabs, 3 runs (at most 96 atoms): from 38 s (1 face) to 6.2 min (13 faces) on 16 vCPUs (AMD EPYC), summing to 8.8 min.", "r²SCAN relaxation in a fixed cell, 5 runs (spin-polarised, cell with vacuum): from 2.6 min (36 atoms, 25 k-points, 6 steps) to 13 min (72 atoms, 12 k-points, 6 steps) on 16 vCPUs (AMD EPYC), summing to 31 min.", "r²SCAN single point, 9 runs (spin-polarised): from 2.4 min (36 atoms, 49 k-points, cell with vacuum) to 9.8 min (36 atoms, 42 k-points, cell with vacuum) on 16 vCPUs (AMD EPYC), summing to 46 min.", "Together these used 23 vCPU-hours.", "These runs were for 5 cuts of its faces together."]}}